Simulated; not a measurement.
{"series": "Exchange of OMe in SiMe2(OMe)2 with a co-reactant, in the gas", "what_changes": "the co-reactant", "about": "These values are gathered from the members' own records, and the series may have further members that aren't given here. A pair of members is compared in the methods that have both. The methods disagree on it if two put it in opposite orders, each by more than any stated margin, and it's otherwise too close to tell if one is within that margin. Signs are counted likewise. A percentage is null where the mean size is within the margin. Agreement between methods doesn't show that they're right.", "quantities": [{"quantity": "the reaction's enthalpy at 298 K, in kJ/mol", "methods_and_checks": ["Single points, in Gaussian bases, on PBE0-D3(BJ) structures, with shared vibrational and spin–orbit terms. CCSD(T) is in a triple-zeta basis, with MP2's correction to quadruple zeta. A member may never have been made. The check that follows covers only the members that are marked as within it. On 30 measured exchange enthalpies (nearly all the mean, per ligand, of replacing all of a centre's halides, methyls or hydrides with HF or water), ωB97M-V is off by a mean of 5 kJ/mol (11%), and passes the marks that were set beforehand."], "members": [{"member": "HF, which leaves F on the centre and gives H–OMe", "ωB97M-V": -42.3, "PBE0-D3(BJ)": -41.2, "r²SCAN-D4": -45.1, "ωB97M(2)": -41.2, "CCSD(T)": -40.3}, {"member": "NH3, which leaves NH2 on the centre and gives H–OMe", "ωB97M-V": 50.7, "PBE0-D3(BJ)": 47.0, "r²SCAN-D4": 52.4, "ωB97M(2)": 51.3, "CCSD(T)": 52.6}, {"member": "H2O, which leaves OH on the centre and gives H–OMe", "ωB97M-V": 4.6, "PBE0-D3(BJ)": 3.6, "r²SCAN-D4": 3.5, "ωB97M(2)": 4.8, "CCSD(T)": 5.8}], "agreement": {"margin": 4.0, "all methods": {"on_each_member's_sign": {"agree": 2, "disagree": 0, "too_close_to_tell": 1}, "on_each_pair's_order": {"agree": 3, "disagree": 0}}, "PBE0-D3(BJ) against ωB97M-V": {"on_each_member's_sign": {"agree": 2, "disagree": 0, "too_close_to_tell": 1}, "on_each_pair's_order": {"agree": 3, "disagree": 0}, "mean_difference": -1.2, "mean_absolute_difference_as_percent_of_the_mean_size": 5.9, "mean_absolute_difference_in_changes_between_members_as_percent_of_their_mean_size": 5.2}, "r²SCAN-D4 against ωB97M-V": {"on_each_member's_sign": {"agree": 2, "disagree": 0, "too_close_to_tell": 1}, "on_each_pair's_order": {"agree": 3, "disagree": 0}, "mean_difference": -0.733, "mean_absolute_difference_as_percent_of_the_mean_size": 5.7, "mean_absolute_difference_in_changes_between_members_as_percent_of_their_mean_size": 4.8}, "ωB97M(2) against ωB97M-V": {"on_each_member's_sign": {"agree": 3, "disagree": 0}, "on_each_pair's_order": {"agree": 3, "disagree": 0}, "mean_difference": 0.633, "mean_absolute_difference_as_percent_of_the_mean_size": 1.9, "mean_absolute_difference_in_changes_between_members_as_percent_of_their_mean_size": 1.0}, "CCSD(T) against ωB97M-V": {"on_each_member's_sign": {"agree": 3, "disagree": 0}, "on_each_pair's_order": {"agree": 3, "disagree": 0}, "mean_difference": 1.7, "mean_absolute_difference_as_percent_of_the_mean_size": 5.2, "mean_absolute_difference_in_changes_between_members_as_percent_of_their_mean_size": 0.9}}}, {"quantity": "the saddle point's enthalpy over the separate reactants at 298 K, in kJ/mol", "methods_and_checks": ["Single points, in Gaussian bases, on PBE0-D3(BJ) structures, with shared vibrational and spin–orbit terms. CCSD(T) is in a triple-zeta basis, with MP2's correction to quadruple zeta. A member may never have been made. The check that follows covers only the members that are marked as within it. A check on 9 measured activation energies (of β-hydride elimination from alkyls of B, Al and Ga, and of the decay of SiH4, Si2H6 and GeH4) missed its marks, as only 5 gave a saddle in PBE0. With ωB97M-V added for such saddles, 9 of the same cases give one, and ωB97M-V is off by a mean of 10 kJ/mol (6.3%), and most on Si2H6, whose saddle lies under its products. Its changes between like molecules are 83% off, and too few are clear for a verdict. Any complex of the two reactants isn't calculated here. Where a Lewis acid meets a base such as NH3 or H2O, the barrier from their complex can be higher by 100 kJ/mol or more."], "members": [{"member": "HF, which leaves F on the centre and gives H–OMe", "ωB97M-V": 50.5, "PBE0-D3(BJ)": 51.6, "r²SCAN-D4": 43.9, "ωB97M(2)": 56.3, "CCSD(T)": 61.5}, {"member": "NH3, which leaves NH2 on the centre and gives H–OMe", "ωB97M-V": 128.8, "PBE0-D3(BJ)": 117.0, "r²SCAN-D4": 119.1, "ωB97M(2)": 132.9, "CCSD(T)": 135.3}, {"member": "H2O, which leaves OH on the centre and gives H–OMe", "ωB97M-V": 102.6, "PBE0-D3(BJ)": 99.6, "r²SCAN-D4": 95.3, "ωB97M(2)": 106.9, "CCSD(T)": 109.0}], "agreement": {"margin": 4.0, "all methods": {"on_each_member's_sign": {"agree": 3, "disagree": 0}, "on_each_pair's_order": {"agree": 3, "disagree": 0}}, "PBE0-D3(BJ) against ωB97M-V": {"on_each_member's_sign": {"agree": 3, "disagree": 0}, "on_each_pair's_order": {"agree": 3, "disagree": 0}, "mean_difference": -4.57, "mean_absolute_difference_as_percent_of_the_mean_size": 5.6, "mean_absolute_difference_in_changes_between_members_as_percent_of_their_mean_size": 16.5}, "r²SCAN-D4 against ωB97M-V": {"on_each_member's_sign": {"agree": 3, "disagree": 0}, "on_each_pair's_order": {"agree": 3, "disagree": 0}, "mean_difference": -7.87, "mean_absolute_difference_as_percent_of_the_mean_size": 8.4, "mean_absolute_difference_in_changes_between_members_as_percent_of_their_mean_size": 4.0}, "ωB97M(2) against ωB97M-V": {"on_each_member's_sign": {"agree": 3, "disagree": 0}, "on_each_pair's_order": {"agree": 3, "disagree": 0}, "mean_difference": 4.73, "mean_absolute_difference_as_percent_of_the_mean_size": 5.0, "mean_absolute_difference_in_changes_between_members_as_percent_of_their_mean_size": 2.2}, "CCSD(T) against ωB97M-V": {"on_each_member's_sign": {"agree": 3, "disagree": 0}, "on_each_pair's_order": {"agree": 3, "disagree": 0}, "mean_difference": 7.97, "mean_absolute_difference_as_percent_of_the_mean_size": 8.5, "mean_absolute_difference_in_changes_between_members_as_percent_of_their_mean_size": 5.9}}}]}